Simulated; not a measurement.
{"formula": "AgAuTe4", "space_group": "P2/c", "property": "relaxed structure and ground state", "method": {"name": "BLYP", "program": "dft", "in_general": "The crystal is relaxed with density functional theory in a plane-wave PAW code, using BLYP, a GGA functional, with spin. DFT starts from a learned potential's guess (PET-MAD or PET-OMat) where that lies near the starting structure, and from the starting structure too where the guess goes far. A few collinear magnetic orders are tried wherever a moment survives, and the relaxation keeps the starting symmetry unless such an order lowers it. All this is at 0 K, for perfectly ordered crystals, without zero-point energy, spin–orbit coupling, a Hubbard U or long-range dispersion forces."}, "values": {"volume_Å3_per_atom": 34.23, "density_g_per_cm3": 6.59, "formation_energy_eV_per_atom": -0.084, "band_gap_eV": 0.0, "magnetic_order": "none"}, "structure": {"cell": {"a": 9.336, "b": 5.043, "c": 10.512, "beta": 123.93}, "sites": [["Ag", "2e", 0, 0.0271, 0.25], ["Au", "2b", 0.5, 0.5, 0], ["Te", "4g", 0.2073, 0.4388, 0.2074], ["Te", "4g", 0.3031, 0.1342, 0.038]], "relaxed_in": "BLYP", "starting_structure": "a measured one from the Crystallography Open Database", "before_relaxation": {"space_group": "P2/c", "cell": {"a": 8.864, "b": 4.478, "c": 10.178, "beta": 124.44}, "sites": [["Ag", "2e", 0, 0.0182, 0.25], ["Au", "2b", 0.5, 0.5, 0], ["Te", "4g", 0.2014, 0.4722, 0.2011], ["Te", "4g", 0.3089, 0.0955, 0.0455]]}}, "measured": ["Measured at an unlisted temperature: a = 8.864 Å, b = 4.478 Å, c = 10.178 Å and β = 124.44° (TMPM. Tschermaks Mineralogische und Petrographische Mitteilungen 33, 203, 1984; COD 1509207). The relaxed volume is 23.2% larger. In the measured cell, the relaxed fractional coordinates put every atom within 0.19 Å of its measured place."], "notes_on_the_results": {"notes": ["Relaxed AgAuTe₄: space group P2/c, 12 atoms in the primitive cell, 34.23 Å³ per atom, 6.59 g/cm³", "Neighbours: Ag has 6 Te (2 at 2.88, 2 at 3.04 and 2 at 3.70 Å) [AgTe₆ octahedron, uneven bonds, angles 68 to 112°]. Au has 4 Te (2 at 2.76 and 2 at 2.79 Å) [AuTe₄ square, angles 85 to 95°]. Te1 has 1 Au at 2.76 Å, 1 Te at 2.85 Å and 2 Ag at 3.04 and 3.70 Å. Te2 has 1 Au at 2.79 Å, 1 Te at 2.85 Å and 1 Ag at 2.88 Å.", "Formation energy: −0.084 eV per atom, from fcc Ag (space group Fm-3m), fcc Au (space group Fm-3m) and trigonal Te (space group P3_121).", "Magnetism: no moments. No lower state came from starting with parallel spins.", "Band gap (BLYP): none, as the valence and conduction bands overlap, by at least 0.07 eV. The density of states at the Fermi level, averaged over about 0.1 eV, is 0.03 per eV per atom."]}, "run_times": {"this_calculation": ["BLYP single point, 4 runs (12 atoms): from 8 s (80 k-points, light settings) to 14 s (80 k-points, spin-polarised, light settings) on 4 vCPUs (AMD EPYC), summing to 45 s.", "BLYP single point (12 atoms, 240 k-points): 8 s on 16 vCPUs (AMD EPYC).", "BLYP relaxation, 2 runs (12 atoms): 6 s (96 k-points, 2 steps) and 18 s (112 k-points, 10 steps) on 16 vCPUs (AMD EPYC).", "BLYP single point with band energies (12 atoms, 120 k-points, bands at 184 k-points): 14 s on 16 vCPUs (AMD EPYC).", "BLYP single point with band energies, 2 runs (12 atoms, 120 k-points): 14 s (bands at 15 k-points) and 15 s (bands at 20 k-points) on 4 vCPUs (AMD EPYC).", "Together these used 17 vCPU-minutes."]}}